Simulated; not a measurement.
{"formula": "K4Hf5O12", "space_group": "P-3m1", "property": "band gap", "method": {"name": "HSE06, without phonons or spin–orbit coupling, but for the values that name the coupling", "program": "dft"}, "notes": ["The change that spin–orbit coupling makes to the gap is from HSE06 made self-consistent with it."], "values": {"band_gap_eV": 4.73, "gap_type": "direct", "valence_top_at": "Γ", "conduction_bottom_at": "Γ", "least_direct_gap_eV": 4.73, "band_gap_with_spin_orbit_eV": 4.73, "least_direct_gap_with_spin_orbit_eV": 4.73}, "structure": {"cell": {"a": 5.786, "c": 10.372}, "sites": [["K", "2c", 0, 0, 0.3221], ["K", "2d", "1/3", "2/3", 0.1126], ["Hf", "1a", 0, 0, 0], ["Hf", "2d", "1/3", "2/3", 0.4762], ["Hf", "2d", "1/3", "2/3", 0.7835], ["O", "6i", 0.1651, 0.8349, 0.8787], ["O", "6i", 0.4904, 0.5096, 0.6227]], "relaxed_in": "r²SCAN", "starting_structure": "a calculated one from the Materials Project"}, "ground_state": {"method": "r²SCAN", "program": "dft", "energy_above_hull_meV_per_atom": 0, "band_gap_eV": 3.8, "band_gap_with_spin_orbit_eV": 3.8, "magnetic_order": "none"}, "notes_on_the_results": {"on_the_method": {"known_error": "In our tests on crystals other than halides to which it gave 4 to 6 eV, HSE06 missed 14 measured band gaps by 0.4 eV on average, nearly always too narrow, and 28 edges of absorption by as much, either way."}}, "run_times": {"this_property": ["HSE06 single point with band energies (21 atoms, 36 k-points, bands at 2 k-points): 27 s on 16 vCPUs (AMD EPYC).", "HSE06 single point (21 atoms, 18 k-points): 11 s on 16 vCPUs (AMD EPYC).", "HSE06+SOC single point (21 atoms, 18 k-points): 88 s on 16 vCPUs (AMD EPYC).", "Together these used 34 vCPU-minutes."]}}